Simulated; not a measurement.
{"formula": "Y2Co5Ni12", "space_group": "R-3m", "property": "magnetocrystalline anisotropy and orbital moments", "method": {"name": "r²SCAN with spin–orbit coupling, in the projected form, by second variation, summed by tetrahedra, without the spins' canting", "program": "dft", "known_error": "On 20 ferromagnetic metals in our tests, given their measured structures and orders, it had the measured easy direction for 16 and the anisotropy constant within a factor of two for 10, but another order can reverse its sign. r²SCAN has no unique form for spins that can tilt. On 60 random magnets with small cells, in the DFT code but with smearing, older PAW data and coarser k-meshes, the spin–orbit part in its multicollinear form, which we trust less, differed from the projected form's by a median of 21%, and had the other sign for 6."}, "notes": ["The anisotropy is for 0 K, and includes the dipolar energy. We haven't tested the orbital moments against measurements.", "An element's sites are numbered as they come in the structure.", "The remaining notes are on the crystal's structure and ground state.", "r²SCAN puts the magnetic metals Cr, Fe and Co too low in energy beside many of their compounds, so one that has been made can seem unstable, most of all where that element is among its competing phases.", "r²SCAN can give a metal moments that are too large, or that the real one lacks, and can choose the wrong order."], "caution": "Some of these results are doubtful; see the notes after them.", "structure": {"cell": {"a": 8.249, "c": 11.982}, "sites": [["Y", "6c", 0, 0, 0.3463], ["Co", "6c", 0, 0, 0.098], ["Co", "9d", 0.5, 0, 0.5], ["Ni", "18f", 0.2927, 0, 0], ["Ni", "18h", 0.164, 0.836, 0.18]], "relaxed_in": "r²SCAN", "starting_structure": "a calculated one from the Alexandria database"}, "values": {"anisotropy_constant_MJ_per_m3": -0.1, "anisotropy_energy_meV_per_magnetic_atom": -0.0091, "easy_plane_at_right_angles_to": "c", "direction_is_clear_of_the_k_point_error": true, "field_that_turns_it_out_of_the_plane_T": 0.35, "spin_magnetisation_T": 0.75, "orbital_moments_μB": {"spins along c": {"Y": -0.009, "Co1": 0.071, "Co2": 0.072, "Ni1": 0.045, "Ni2": 0.036}, "spins along a": {"Y": -0.01, "Co1": 0.082, "Co2": 0.073, "Ni1": 0.044, "Ni2": 0.039}}}, "ground_state": {"method": "r²SCAN", "program": "dft", "energy_above_hull_meV_per_atom": 37, "magnetic_order": "ferromagnetic"}, "notes_on_the_results": {"notes": ["Spin–orbit coupling is added to the collinear state by second variation. In r²SCAN the spin moments within atomic spheres are Y −0.14, Co1 1.95, Co2 1.96, Ni1 0.68, Ni2 0.59 μB. The magnetic atoms are taken to be those of Co1, Co2, Ni1 and Ni2.", "The spins lie in the plane at right angles to c. Along c they cost 0.0091 meV per magnetic atom more, so K = −0.105 MJ/m³, to within about 0.024 from the k-points and how they are summed.", "In meV per magnetic atom, the energy along a less that along c is made of −0.0058 from spin–orbit coupling in second variation with smearing, −0.0029 from removing the smearing and −0.0003 from the dipolar fields between the atoms (without a sample's shape). Half the change in each element's spin–orbit energy is Y +0.0014, Co −0.0288, Ni +0.0223. That splits what two elements cause together equally between them, and would add up to the first part if second order were exact. The shares leave out what removing the smearing adds, so they are at best a rough guide to which element causes the anisotropy.", "Orbital moments are means over a site's atoms, projected on orthogonalised (Löwdin) atomic orbitals, in second variation, and positive where parallel to the atom's spin.", "As a magnet it has no easy axis, and so no magnetic hardness.", "The elements' parts nearly cancel, so second variation may be far off a self-consistent result.", "The dipolar part is summed over the spin density of the run without spin–orbit coupling. It leaves out each atom's field on itself, taking an atom to be all the points that lie nearest to it.", "In its projected form, r²SCAN sees the spin density only along the direction that is being tested, so a tilt of the spins away from that direction has no exchange field. Symmetry lets the spins cant when they lie along some of these directions. The projected form leaves out the energy of that canting, which can exceed the whole anisotropy, and reverse its sign.", "The finest k-mesh has 1,400 points. The directions' energies are summed on it by tetrahedra, which have no smearing but converge more slowly with the k-mesh. The density, the spin and orbital moments and the elements' shares have a Gaussian smearing of 0.1 eV. The PAW data and the cutoff, of 561 eV, are the defaults of the DFT code."]}, "run_times": {"this_property": ["r²SCAN single point (19 atoms, 175 k-points, spin-polarised): 49 s on 8 vCPUs (Intel Xeon).", "NumPy and SciPy, dipolar sum over the spin density: 28 s on 8 vCPUs (Intel Xeon).", "r²SCAN single point with force-theorem magnetic anisotropy, continued from the converged state (19 atoms, 175 k-points, 1,400-point k-mesh for the non-self-consistent bands, spin-polarised): 11 min on 8 vCPUs (Intel Xeon).", "Together these used 97 vCPU-minutes."]}}